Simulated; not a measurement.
{"formula": "SrPd5Sn2", "space_group": "Immm", "property": "Mössbauer parameters", "of": {"nucleus": "119Sn"}, "method": {"name": "r²SCAN", "program": "dft", "known_error": "In our tests its isomer shifts missed 27 measured ones by 0.12 mm/s on average, and its splittings were typically a quarter off, and too large for tin(II)."}, "notes": ["The parameters are for atoms at rest. Velocities are for the γ ray of 23.87 keV. The splitting has the sign of eQVzz, for the excited level's tabulated quadrupole moment Q of −132 mb (Stone, IAEA, INDC(NDS)-0833, 2021).", "The isomer shift is against CaSnO₃ or SnO₂, from the density at the nucleus by a straight line that is fitted to the measured shifts of 27 sites. How well it ranks similar crystals hasn't been tested.", "Spin–orbit coupling is left out, which can move the gradients at and beside Sn. In our tests it moved some heavy elements' by next to nothing, and Bi's in Bi₂Se₃ by over half."], "structure": {"cell": {"a": 4.072, "b": 7.296, "c": 10.777}, "sites": [["Sr", "2a", 0, 0, 0], ["Pd", "2d", 0.5, 0, 0.5], ["Pd", "8l", 0, 0.192, 0.3653], ["Sn", "4j", 0.5, 0, 0.2572]], "relaxed_in": "r²SCAN", "starting_structure": "a calculated one from the Alexandria database"}, "values": {"sites": {"Sn": {"isomer_shift_mm_per_s": 1.79, "quadrupole_splitting_mm_per_s": -1.1, "Vzz_1e21_V_per_m2": 12.8, "asymmetry": 0.44, "Vzz_axis": "along a"}}}, "ground_state": {"method": "r²SCAN", "program": "dft", "energy_above_hull_meV_per_atom": 84, "magnetic_order": "none"}, "notes_on_the_results": {"notes": ["By Löwdin's projections, Sn's valence shell holds 1.38 s and 2.67 p electrons, of which the p orbital along the axis of Vzz holds 0.80 electrons, and the two across it 0.94 each on average. These counts move charge from anions to cations, so they compare only between sites with like neighbours, and to about 0.03 electron. In our tests an imbalance of under 0.2 electron followed the gradient poorly. In a few test crystals an s electron was worth about +3.6 mm/s of shift, and a p electron −0.4."]}, "run_times": {"this_property": ["r²SCAN single point with electric field gradients, 2 runs (8 atoms): 14 s (1,296 k-points) and 16 s (2,400 k-points) on 16 vCPUs (AMD EPYC).", "r²SCAN single point (8 atoms, 540 k-points): 53 s on 4 vCPUs (Intel Xeon).", "Together these used 12 vCPU-minutes."]}}